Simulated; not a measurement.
{"step": "MoO2Cl2* + SiH3* → MoO2Cl* + SiH3Cl*", "face": "Mo(111)", "about": "Part of a network of reactions for the thermal atomic layer deposition of Mo on itself. The slab was cut from the crystal at rev-vdW-DF2's lattice (a = 3.149 Å), and is 9.7 Å thick, with its lowest 50% of atoms held. In rev-vdW-DF2 its surface energy is 8% above that of the lowest face that was tried, (110). In rev-vdW-DF2's tests of this slab with Cl, CO and an adatom, a finer k-mesh than the energies' moved an energy of adsorption by up to 0.03 eV (1.5%), a wider cell (where the site was the same) by 0.010 eV (0.6%), and more held layers by 0.06 eV (3.7%), where the percentages are of those energies' mean size.", "method": "Plane-wave PAW DFT in our DFT code. rev-vdW-DF2 made the structures and vibrations, from starts that learned potentials proposed, and r²SCAN+rVV10, optB88-vdW and RPBE are single points on those structures. optB88-vdW is close kin to rev-vdW-DF2, so their agreement shows little, and RPBE has no dispersion, so it binds large fragments too weakly. A star marks what is adsorbed. Each fragment is alone in its cell on a clean face, where a film that grows is crowded and rough. Energies are electronic, with no zero-point energy unless they say so. The slab is Mo84, with its lowest 42 atoms held, in a cell of 1.20 nm² by 27.5 Å, with a dipole correction. Its k-mesh is 2×2 shifted for structures and 3×3 shifted for energies, which are extrapolated from a Gaussian smearing of 0.2 eV. Each energy had a search for lower electronic states. rev-vdW-DF2's also tested for a magnet, and the other methods have spin only where it found one. Wavenumbers are with the slab held still, so by the reduced mass the stretch of a bond to one of its atoms is too low, by up to about half where that atom is much the lighter. Reactants and products are each at their lowest found, and apart, from runs that aren't among those timed here. For a metal complex that any cycle doses, a whole silane, H2, O2, O3 and N2O, that is only among the forms in which it lands from the gas. Atoms count as bonded within 1.22 times the sum of their covalent radii plus 0.1 Å, and hollows of different stacking aren't told apart.", "search": "The learned potential PET-MAD began 36 scans and 80 guesses with the bonds half made, and refined the lowest. Another learned potential climbed from 32 copies of the lowest tops. DFT tried 2 of the lowest paths, and a lower one may exist. Moves between sites and conformers are taken to be faster than the step. One calculator jumped between all these structures, which is the likely cause of any warning on its trajectory's energy.", "known_errors": ["Against 15 barriers of small molecules on Ru, Rh, Ir and NiAl, derived from measurements (three are those of functionals that match molecular beams, one of them RPBE), the mean absolute error was 0.41 eV (46% of the mean size) in rev-vdW-DF2, 0.50 (55%) in r²SCAN+rVV10, 0.35 (39%) in optB88-vdW and 0.16 (18%) in RPBE. On average rev-vdW-DF2 put the 7 from the gas 0.56 eV (77%) too low, the 5 splittings on the surface 0.29 eV (31%) too low and the 3 recombinations 0.28 eV (22%) too high. In rev-vdW-DF2, 29 differences between them of over 0.2 eV (0.87 on average) were 58% off, and 86% had the right sign. So rev-vdW-DF2 missed our pass mark (0.2 eV and 25%, with differences under 50% off and 85% right in sign). RPBE met it. Trends between faces are barely tested. No measured case had a halogen, a precursor or a large ligand, or was on Mo or a silicide.", "In all 26 whole reactions that were checked against tabulated enthalpies (of metal halides, carbonyls and RuO₄), all four methods put the way from the gaseous precursor to the film too far uphill, by a mean 1.6 to 1.9 eV a molecule (47% to 57% of the mean size). Their spread doesn't show this error, and how it's shared among the steps is unknown.", "A random 162 steps were searched again on PET-MAD alone, about three times as hard and from another seed. In rev-vdW-DF2 its top was over 0.1 eV lower (about 14% of a typical barrier) in 24, and that much higher in 11. Only 10 of the lower ones were converged saddles that lead to the products, and those were at most 0.5 eV lower.", "As a test of the program alone, VASP made r²SCAN+rVV10 single points on the same structures for 1099 steps of smaller fragments without spin. Its barriers differed from our DFT code's by a mean 0.004 eV (0.6% of their mean size), and by at most 0.03."], "outcome": "On the lowest proposed path DFT couldn't converge this step's saddle, so the barrier is only an estimate, which may be too high or too low. The top is no stationary point: DFT relaxed it with its reacting coordinates held where PET-MAD's path was highest, and with springs on any other bond within the adsorbate that was about to part. ", "reaction_energy_eV": {"rev-vdW-DF2": 1.41, "r²SCAN+rVV10": 1.63, "optB88-vdW": 1.23, "RPBE": 1.18, "range": "0.45 eV, 33% of their mean size (0.40 eV without RPBE)", "signs": "agree"}, "in_rev-vdW-DF2": {"apart": {"MoO2Cl2*": "Mo to 7 Mo; Cl to 2 Mo (×2); O to 2 Mo; O to 1 Mo", "SiH3*": "Si to 7 Mo; H to 1 Mo (×3)", "MoO2Cl*": "Mo to 7 Mo; Cl to 1 Mo; O to 2 Mo (×2)", "SiH3Cl*": "Si to 3 Mo; H to 1 Mo (×2); Cl to 1 Mo"}, "at_the_top": {"bonds_to_the_slab_Å": {"Mo1–Mo(s)": [2.58, 2.74, 2.77, 2.84, 3.04, 3.11, 3.19], "Cl2–Mo(s)": [2.42], "Cl3–Mo(s)": [2.65], "O4–Mo(s)": [1.94], "O5–Mo(s)": [2.02, 2.12]}, "own_bonds_Å": {"Mo1–Cl2": 2.58, "Mo1–O4": 1.91, "Mo1–O5": 1.99, "Cl3–Si6": 2.12, "Si6–H7": 1.48, "Si6–H8": 1.49, "Si6–H9": 1.48}, "bader_charge_e": -1.69, "bader_charges_e": {"Mo1": 0.99, "Cl2": -0.58, "Cl3": -0.76, "O4": -1.01, "O5": -1.08, "Si6": 2.66, "H7": -0.64, "H8": -0.64, "H9": -0.62}, "work_function_eV": {"clean": 4.27, "with_it": 4.15}, "d_band_centre_of_the_bonded_atoms_when_clean_eV": -0.16, "largest_move_of_a_slab_atom_Å": 0.2, "wavenumbers_cm-1": "35i 21 47 55 96 111 137 139 150 170 182 197 268 296 408 446 462 525 605 611 626 871 898 921 2185 2210 2233"}}, "run_times": ["a search for a fragment's poses with the learned potential PET-MAD (89 atoms): 990 s on 16 vCPUs (AMD EPYC).", "a search for a step's saddles with the learned potential PET-MAD (93 atoms): 3,064 s on 16 vCPUs (AMD EPYC).", "rev-vdW-DF2 search for a saddle and its ends in our DFT code, with the learned potential PET-MAD choosing the steps, 2 runs (93 atoms): 870 to 1,872 s each on 16 vCPUs (AMD EPYC, Intel Xeon).", "rev-vdW-DF2 relaxation of a slab in our DFT code (84 atoms): 71 s on 16 vCPUs (Intel Xeon).", "rev-vdW-DF2 single point on a slab in our DFT code, with a search for lower electronic states, 3 runs (84 to 93 atoms): 73 to 595 s each on 16 vCPUs (AMD EPYC, Intel Xeon).", "r²SCAN+rVV10 single point on a slab in our DFT code, with a search for lower electronic states, 2 runs (84 to 93 atoms): 220 to 279 s each on 16 vCPUs (AMD EPYC).", "optB88-vdW single point on a slab in our DFT code, with a search for lower electronic states, 2 runs (84 to 93 atoms): 70 to 100 s each on 16 vCPUs (AMD EPYC, Intel Xeon).", "RPBE single point on a slab in our DFT code, with a search for lower electronic states, 2 runs (84 to 93 atoms): 80 to 286 s each on 16 vCPUs (AMD EPYC, Intel Xeon).", "searches for saddles and their ends with a learned potential, and not DFT (93 atoms): 37 s on one shared H100.", "rev-vdW-DF2 force constants of an adsorbate by finite differences in our DFT code, 2 runs (93 atoms): 1,158 to 1,255 s each on 16 vCPUs (Intel Xeon)."]}